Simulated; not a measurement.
{"formula": "Hf8C2N3", "space_group": "C2/m", "property": "electric field gradients and quadrupole couplings", "method": {"name": "r²SCAN", "program": "dft", "known_error": "In our tests on 74 crystals, 83 quadrupole couplings of various elements lay typically 10% from the measured ones, and within 25% four times in five, though small ones can be far off."}, "notes": ["The gradients are for atoms at rest. Vzz is the tensor's principal value of largest size. A coupling is the size of eQVzz/h, for the isotope's tabulated quadrupole moment Q (Stone, IAEA, INDC(NDS)-0833, 2021). A site's number counts its element's sites in the structure's order.", "Spin–orbit coupling is left out, which can move the gradients at and beside Hf. In our tests it moved some heavy elements' by next to nothing, and Bi's in Bi₂Se₃ by over half."], "caution": "Some of these results are doubtful; see the notes after them.", "values": {"sites": {"Hf1": {"Vzz_1e21_V_per_m2": -10.8, "asymmetry": 0.32, "isotope": "177Hf", "quadrupole_coupling_size_MHz": 879, "highest_NQR_line_MHz": 187}, "Hf2": {"Vzz_1e21_V_per_m2": -24.4, "asymmetry": 0.52, "isotope": "177Hf", "quadrupole_coupling_size_MHz": 1992, "highest_NQR_line_MHz": 415}, "Hf3": {"Vzz_1e21_V_per_m2": 23.8, "asymmetry": 0.37, "isotope": "177Hf", "quadrupole_coupling_size_MHz": 1942, "highest_NQR_line_MHz": 410}, "C": {"Vzz_1e21_V_per_m2": 0.53, "asymmetry": 0.61}, "N1": {"Vzz_1e21_V_per_m2": -1.72, "asymmetry": 0.93, "Vzz_axis": "along a", "isotope": "14N", "quadrupole_coupling_size_MHz": 0.851, "highest_NQR_line_MHz": 0.836}, "N2": {"Vzz_1e21_V_per_m2": -1.07, "asymmetry": 0.6, "Vzz_axis": "along b", "isotope": "14N", "quadrupole_coupling_size_MHz": 0.529, "highest_NQR_line_MHz": 0.477}}}, "structure": {"cell": {"a": 10.569, "b": 6.463, "c": 5.547, "beta": 91.19}, "sites": [["Hf", "4i", 0.1171, 0, 0.6769], ["Hf", "4i", 0.3788, 0, 0.3396], ["Hf", "8j", 0.129, 0.2452, 0.1654], ["C", "4i", 0.2583, 0, 0.002], ["N", "2a", 0, 0, 0], ["N", "4h", 0, 0.248, 0.5]], "relaxed_in": "r²SCAN", "starting_structure": "a calculated one from the Alexandria database"}, "ground_state": {"method": "r²SCAN", "program": "dft", "energy_above_hull_meV_per_atom": 90, "magnetic_order": "none"}, "notes_on_the_results": {"notes": ["By Löwdin's projections, N1's p orbital along the axis of Vzz holds 1.40 electrons, and the two across it 1.39 each on average; N2's p orbital along the axis of Vzz holds 1.42 electrons, and the two across it 1.39 each on average. These counts move charge from anions to cations, so they compare only between sites with like neighbours, and to about 0.03 electron. In our tests an imbalance of under 0.2 electron followed the gradient poorly.", "At Hf1, Hf2, Hf3 and C, a coarser mesh of k-points may change the gradient by up to a quarter, or by 0.04 × 10²¹ V/m² where it is small.", "Where the asymmetry is near 1, Vzz's sign and axis say little."]}, "run_times": {"this_property": ["r²SCAN single point with electric field gradients, 2 runs (13 atoms): 21 s (504 k-points) and 39 s (960 k-points) on 16 vCPUs (AMD EPYC).", "r²SCAN single point (13 atoms, 504 k-points): 29 s on 16 vCPUs (AMD EPYC).", "Together these used 24 vCPU-minutes."]}}